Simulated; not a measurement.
{"formula": "YMg4Pt2", "space_group": "P4_2/mnm", "property": "electric field gradients and quadrupole couplings", "method": {"name": "r²SCAN", "program": "dft", "known_error": "These runs use's own PAW data, which differ from the ground state's."}, "notes": ["The gradients are for atoms at rest. Vzz is the tensor's principal value of largest size. A coupling is the size of eQVzz/h, for the isotope's tabulated quadrupole moment Q (Stone, IAEA, INDC(NDS)-0833, 2021).", "Spin–orbit coupling is left out, which can move the gradients at and beside Pt. In our tests it moved some heavy elements' by next to nothing, and Bi's in Bi₂Se₃ by over half.", "We haven't compared a gradient at Pt with measurement, so the known error doesn't cover it."], "caution": "Some of these results are doubtful; see the notes after them.", "structure": {"cell": {"a": 7.963, "c": 4.43}, "sites": [["Y", "2a", 0, 0, 0], ["Mg", "8i", 0.1661, 0.5856, 0], ["Pt", "4f", 0.2643, 0.2643, 0]], "relaxed_in": "r²SCAN", "starting_structure": "a calculated one from the Alexandria database"}, "values": {"sites": {"Y": {"Vzz_1e21_V_per_m2": -6.32, "asymmetry": 0.36}, "Mg": {"Vzz_1e21_V_per_m2": 1.78, "asymmetry": 0.34, "isotope": "25Mg", "quadrupole_coupling_size_MHz": 8.58, "highest_NQR_line_MHz": 2.52}, "Pt": {"Vzz_1e21_V_per_m2": 13.0, "asymmetry": 0.58, "Vzz_axis": "at right angles to c (towards a neighbouring Y)"}}}, "ground_state": {"method": "r²SCAN", "program": "dft", "energy_above_hull_meV_per_atom": 73, "magnetic_order": "none"}, "notes_on_the_results": {"notes": ["By Löwdin's projections in the DFT code, Pt's d orbitals hold 9.41 electrons, and dxy + dx²−y² − (dxz + dyz)/2 − dz² is +0.05, with z along the axis of Vzz. These counts move charge from anions to cations, so they compare only between sites with like neighbours, and to about 0.03 electron. A positive imbalance makes Vzz more positive, but uneven p orbitals, which aren't counted, often outweigh it.", "The gradient at Pt is what is left of large parts that cancel.", "At Y and Mg, a coarser mesh of k-points may change the gradient by up to a quarter, or by 0.04 × 10²¹ V/m² where it is small."]}, "run_times": {"this_property": ["r²SCAN single point with electric field gradients (14 atoms, 648 k-points): 1.8 min on 4 vCPUs (Intel Xeon).", "r²SCAN single point with electric field gradients on a coarser k-mesh as a check (14 atoms, 350 k-points): 40 s on 4 vCPUs (Intel Xeon).", "r²SCAN single point (14 atoms, 350 k-points): 75 s on 4 vCPUs (Intel Xeon).", "Together these used 15 vCPU-minutes."]}}